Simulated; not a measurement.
{"formula": "CrRh4Zn3", "space_group": "P4/mmm", "property": "magnetic moments under pressure", "method": {"name": "r²SCAN, from cells of slightly less and more volume with the shape and atoms relaxed, at 0 K", "program": "dft", "known_error": "In our tests of r²SCAN on three strongly magnetic metals, the net moment's fall with pressure was within 12% of the measured one in two of them, but three times too small in YFe₂, and in 29 crystals whose d ln m/d ln V was 1 or more, another meta-GGA found no magnetic order in half, and typically differed by a factor of two in the rest."}, "notes": ["The remaining notes are on the crystal's structure and ground state.", "r²SCAN can give a metal moments that are too large, or that the real one lacks, and can choose the wrong order."], "structure": {"cell": {"a": 4.215, "c": 5.998}, "sites": [["Cr", "1a", 0, 0, 0], ["Rh", "4i", 0, 0.5, 0.2488], ["Zn", "1b", 0, 0, 0.5], ["Zn", "1c", 0.5, 0.5, 0], ["Zn", "1d", 0.5, 0.5, 0.5]], "relaxed_in": "r²SCAN", "starting_structure": "a guess, made by putting other elements into another crystal's structure, and relaxing or resizing it with learned potentials"}, "values": {"log_moment_slope_with_log_volume": 1.12, "hydrostatic_bulk_modulus_GPa": 199}, "ground_state": {"method": "r²SCAN", "program": "dft", "energy_above_hull_meV_per_atom": 0, "magnetic_order": "antiferromagnetic"}, "notes_on_the_results": {"notes": ["With 2% less and more volume (steps of 0.02 in ln V), and the shape and atoms relaxed, in the same magnetic order, the pressure changes by +4.18 and −3.78 GPa, which is a bulk modulus of 199 GPa. Each 1% of volume changes a by 0.32% and c by 0.35%.", "The integral of the spin density's size, which is 0.40 μB per atom, changes by −2.23% when squeezed and by +2.26% when stretched, so d ln m/d ln V is 1.12."]}, "run_times": {"this_property": ["r²SCAN relaxation in a fixed cell, 5 runs (16 atoms, 432 k-points, spin-polarised): from 21 s (1 step) to 46 s (3 steps) on 16 vCPUs (AMD EPYC), summing to 2.4 min."]}}